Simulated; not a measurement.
{"formula": "LaAuS2", "space_group": "Pc", "property": "relaxed structure and formation energy", "method": {"name": "r²SCAN+rVV10", "program": "our DFT code"}, "notes": ["A learned potential took the relaxation's first steps, and DFT finished it. No distortion of lower symmetry was looked for, except any that an order of spins or orbitals brings, so the crystal may be unstable against one.", "The values with spin–orbit coupling rest on a further run, with no atom moved. All the others leave it out. In our tests on six compounds, our DFT code and VASP differed by 0.01 eV per atom on average in the coupling's effect on the formation energy.", "The hull is built from a list of measured and predicted phases of these elements, in the same method. Most of those were relaxed by a learned potential and then loosely by DFT, which in a few left the potential's cell as it was.", "In our tests the cohesive energies of 22 transition metals missed by 0.4 eV per atom on average, and a compound carries its elements' errors in proportion.", "A label such as S1 counts that element's sites, in the structure's order.", "The formation energy is relative to double hcp La, fcc Au and orthorhombic S₈.", "The gap in r²SCAN+rVV10 is typically 20 to 30% too narrow, by our tests.", "With spin–orbit coupling a gap in r²SCAN+rVV10 is usually too narrow, so it needn't be nearer the real one than the gap without."], "structure": {"cell": {"a": 4.464, "b": 9.034, "c": 7.159, "beta": 129.67}, "sites": [["La", "2a", 0, 0.1423, 0], ["Au", "2a", 0.4356, 0.5, 0.1821], ["S", "2a", 0.4194, 0.3422, 0.9258], ["S", "2a", 0.4989, 0.0644, 0.4993]], "relaxed_in": "r²SCAN+rVV10", "before_relaxation": {"source": "a calculated one from the Alexandria database", "space_group": "Pc", "cell": {"a": 4.509, "b": 9.282, "c": 7.117, "beta": 129.22}, "sites": [["La", "2a", 0, 0.1399, 0], ["Au", "2a", 0.4846, 0.4997, 0.2346], ["S", "2a", 0.4822, 0.3401, 0.9834], ["S", "2a", 0.5002, 0.058, 0.5]]}}, "values": {"formation_energy_eV_per_atom": -1.52, "energy_above_hull_meV_per_atom": 118, "cohesive_energy_eV_per_atom": 5.07, "band_gap_eV": 1.94, "gap_is_direct": false, "least_direct_gap_eV": 2.16, "density_g_per_cm3": 5.98, "volume_Å3_per_atom": 27.78, "magnetic_order": "none", "formation_energy_with_spin_orbit_eV_per_atom": -1.51, "band_gap_with_spin_orbit_eV": 1.83, "least_direct_gap_with_spin_orbit_eV": 2.01, "dimensions_of_bonding": 3, "is_polar": true, "nearest_neighbours_Å": {"Au–S": 2.29, "La–S": 2.84}, "neighbours": {"La": "6 S at 2.84 to 2.92 Å and 1 Au at 3.56 Å [LaS₆ octahedron, angles 79 to 108°]", "Au": "2 S at 2.29 Å (177° apart), 4 Au (2 at 3.51 and 2 at 3.58 Å) and 1 La at 3.56 Å", "S1": "2 Au at 2.29 Å (103° apart) and 2 La at 2.88 and 2.92 Å", "S2": "4 La (1 at 2.84, 1 at 2.85 and 2 at 2.91 Å)"}, "lowest_mixture_of_other_formulas": [{"formula": "LaS2", "space_group": "Pnma", "share_of_atoms": 0.75, "formation_energy_eV_per_atom": -2.184, "structure_is_from": "the Materials Project"}, {"formula": "Au", "share_of_atoms": 0.25}], "energy_above_that_mixture_meV_per_atom": 118}, "notes_on_the_results": {"notes": ["Through its 6 S, La shares edges with 6 La, and corners with 2 La (La–S–La 151°). That count leaves out Au.", "Another structure of this formula, one from Alexandria in space group Pnnm, lies 60 meV per atom below the crystal. That structure has a formation energy of −1.580 eV per atom and 25.1 Å³ per atom, and is listed with 8 atoms in its primitive cell. On its own mesh of k-points, that structure's gap is 2.0 eV in r²SCAN+rVV10.", "No moments survive from a start with parallel spins.", "The band gap is indirect, from the zone-boundary point k = (0.5, 0.5, −1) to Γ. The least direct gap lies at Γ. Here k is in the reciprocal axes of the conventional cell."], "on_the_method": {"known_error": "On compounds with a large volume per atom in our tests, it missed measured formation enthalpies by 0.06 eV per atom and volumes by 1.7% on average. Its competing phases and elements may have used any of our builds. Put on one zero, their energies agreed within 0.13 meV per atom in nine of ten, but about one magnetic run in fifty ended in another state."}}, "run_times": {"relaxation_and_ground_state": ["The learned potential PET-MAD, first guess at the structure, which DFT may not use (8 atoms): 16 s on 4 vCPUs (AMD EPYC).", "Our DFT code, r²SCAN+rVV10 single point, 3 runs (8 atoms): from 18 s (36 k-points) to 48 s (168 k-points) on 4 vCPUs (Intel Xeon), summing to 95 s.", "Our DFT code, r²SCAN+rVV10 relaxation (8 atoms, 40 k-points, 10 steps): 93 s on 4 vCPUs (Intel Xeon).", "Our DFT code, r²SCAN+rVV10 single point with band energies (8 atoms, 40 k-points, bands at 109 k-points): 11 s on 16 vCPUs (Intel Xeon).", "Our DFT code, r²SCAN+rVV10 single point with band energies (8 atoms, 40 k-points, bands at 10 k-points): 17 s on 4 vCPUs (Intel Xeon).", "Our DFT code, r²SCAN+rVV10+SOC single point with band energies, 2 runs (8 atoms, 36 k-points): 15 s (bands at 13 k-points) and 17 s (with a search for the band edges over many further k-points) on 16 vCPUs (Intel Xeon).", "Together these used 26 vCPU-minutes."]}}